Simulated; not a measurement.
{"formula": "CrAs", "space_group": "P6_3/mmc", "property": "the elastic constants, and the bulk, shear and Young's moduli", "method": {"name": "small strains, starting from the crystal as relaxed in SCAN", "program": "VASP 6.6.1", "run_in": "SCAN", "as_run": ["VASP strained the relaxed crystal, in SCAN."], "in_general": "The cell is strained slightly along each independent direction, its atoms are relaxed, and the elastic constants are read from the stresses, in the ground state's own method and magnetic order. The moduli are Hill's means for a dense polycrystal at 0 K. They say how a perfect crystal gives at first, and nothing of when it yields or breaks. Our DFT code, VASP or ABINIT gives the forces and stresses, and our own scripts fit the constants to them. Outside our DFT code they also relax the atoms, and they correct VASP's stress for its cutoff."}, "notes": ["VASP strained the relaxed crystal, in SCAN."], "structure": {"cell": {"a": 3.744, "c": 5.43}, "sites": [["Cr", "2a", 0, 0, 0], ["As", "2c", "1/3", "2/3", 0.25]], "relaxed_in": "SCAN", "starting_structure": "a measured one from the Crystallography Open Database"}, "values": {"bulk_modulus_in_GPa": 107, "shear_modulus_in_GPa": 71, "Young's_modulus_in_GPa": 175}, "notes_on_the_results": {"notes": ["Elastic constants in GPa (atoms relaxed under strains of about 2%, x along a and y in the plane of a and b, averaged over magnetic domains): C₁₁ = 192, C₁₂ = 73.4, C₁₃ = 72.5, C₃₃ = 151, C₄₄ = 106.", "A polycrystal, by Hill's mean: bulk modulus 107 GPa, shear modulus 71.2 GPa, Young's modulus 175 GPa, Poisson's ratio 0.23."]}, "run_times": {"this_calculation": ["The learned potential PET-OMat, finite-difference Hessian to precondition DFT's relaxation, 7 runs (8 atoms): 8 to 9 s each on 4 vCPUs (Intel Xeon), summing to 57 s.", "VASP, SCAN relaxation in a fixed cell for the elastic constants, 7 runs (8 atoms, 2,574 k-points, spin-polarised): from 33 min (1 step) to 4.4 h (6 steps) on 32 vCPUs, summing to 19 h.", "Together these used 606 vCPU-hours."]}}